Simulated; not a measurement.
{"formula": "DyMn2Ge2", "space_group": "I4/mmm", "property": "relaxed structure and formation energy", "method": {"name": "r²SCAN", "program": "our DFT code", "known_error": "On magnetic metals in our tests, it missed measured formation enthalpies by 0.08 eV per atom and volumes by 2% on average. Its competing phases and elements may have used one too. Put on one zero, their energies agreed within 0.13 meV per atom in nine of ten, but about one magnetic run in fifty ended in another state."}, "notes": ["A learned potential took the relaxation's first steps, and DFT finished it. No distortion of lower symmetry was looked for, except any that an order of spins or orbitals brings, so the crystal may be unstable against one.", "The hull is built from a list of measured and predicted phases of these elements, in the same method. Most of those were relaxed by a learned potential and then loosely by DFT, which in a few left the potential's cell as it was.", "The states at the Fermi level are averaged over about 0.1 eV.", "Our list of phases has no other structure of this formula, so none was compared.", "Dy is calculated as trivalent, with its 4f electrons held in the core, so their moment and levels are left out. Its PAW file is pslibrary's, regenerated with an added f projector that was set by agreement with VASP.", "Holding 4f in the core leaves false steps in formation energy from one lanthanide to the next. The energy above the hull mostly cancels these steps. A frozen 4f shell overstates the lanthanides' contraction. In our r²SCAN tests against measured cells, insulators' volumes were typically 2% too large with Pr or Nd and 1 to 2% too small with Dy to Tm, against 0.5% too large with Y, La or Lu.", "r²SCAN can give a metal moments that are too large, or that the real one lacks, and can choose the wrong order.", "r²SCAN's large moments on Mn made several metals' volumes over 5% too large in our tests."], "caution": "Some of these results are doubtful; see the notes after them.", "values": {"formation_energy_eV_per_atom": -0.59, "energy_above_hull_meV_per_atom": 0, "band_gap_eV": 0.0, "states_at_fermi_level_per_eV_per_atom": 0.5, "unenhanced_sommerfeld_coefficient_mJ_per_K2_per_mol_of_atoms": 1.17, "density_g_per_cm3": 7.72, "volume_Å3_per_atom": 17.98, "magnetic_order_without_4f_moments": "antiferromagnetic", "kind_of_order_is_decided_in_this_method": true, "net_moment_without_4f_moments_μB_per_formula_unit": 0.0, "dimensions_of_bonding": 3, "is_polar": false, "nearest_neighbours_Å": {"Mn–Ge": 2.5, "Dy–Ge": 3.14}, "neighbours": {"Dy": "8 Ge at 3.14 Å and 8 Mn at 3.39 Å", "Mn": "4 Ge at 2.50 Å, 4 Mn at 2.88 Å and 4 Dy at 3.39 Å", "Ge": "4 Mn at 2.50 Å, 1 Ge at 2.51 Å and 4 Dy at 3.14 Å"}, "lowest_mixture_of_other_formulas": [{"formula": "Mn5Ge3", "space_group": "P6_3/mcm", "share_of_atoms": 0.457, "formation_energy_eV_per_atom": -0.193, "structure_is_from": "the Materials Project"}, {"formula": "Dy2MnGe2", "space_group": "C2/m", "share_of_atoms": 0.286, "formation_energy_eV_per_atom": -0.837, "structure_is_by_analogy": true}, {"formula": "Dy3Mn2Ge4", "space_group": "C2/m", "share_of_atoms": 0.257, "formation_energy_eV_per_atom": -0.742, "structure_is_by_analogy": true}], "energy_above_that_mixture_meV_per_atom": -72}, "structure": {"cell": {"a": 4.068, "c": 10.863}, "sites": [["Dy", "2a", 0, 0, 0], ["Mn", "4d", 0, 0.5, 0.25], ["Ge", "4e", 0, 0, 0.3846]], "relaxed_in": "r²SCAN", "before_relaxation": {"source": "a calculated one from the Materials Project", "space_group": "I4/mmm", "cell": {"a": 4.07, "c": 10.966}, "sites": [["Dy", "2a", 0, 0, 0], ["Mn", "4d", 0, 0.5, 0.25], ["Ge", "4e", 0, 0, 0.3872]]}}, "notes_on_the_results": {"notes": ["The formation energy is relative to hcp Dy (taken without spin, though weak 5d moments would lower it by about 20 meV per atom), antiferromagnetic δ-Mn (lower in r²SCAN than its usual form) and diamond Ge.", "The relaxed crystal is itself among the listed phases, one from the Materials Project, and the Materials Project or the COD lists a sample in its space group.", "In its magnetic order, a distortion shifts atoms by up to 0.03 Å, which is averaged out in the structure that is given."]}, "run_times": {"relaxation_and_ground_state": ["The learned potential PET-OMat, first guess at the structure, which DFT may not use (5 atoms): 7 s on 4 vCPUs (Intel Xeon).", "Our DFT code, r²SCAN single point, 18 runs: from 7 s (5 atoms, 512 k-points, light settings) to 37 s (10 atoms, 256 k-points, spin-polarised, light settings) on 4 vCPUs, summing to 5.2 min.", "Our DFT code, r²SCAN single point, 10 runs (spin-polarised): from 10 s (20 atoms, 128 k-points, light settings) to 38 s (20 atoms, 400 k-points) on 16 vCPUs (AMD EPYC), summing to 2.9 min.", "Our DFT code, r²SCAN relaxation, 3 runs (5 atoms, spin-polarised): from 14 s (400 k-points, 6 steps) to 38 s (512 k-points, 7 steps) on 4 vCPUs, summing to 82 s.", "Our DFT code, r²SCAN relaxation, 3 runs (spin-polarised): from 31 s (10 atoms, 240 k-points, 7 steps) to 33 s (20 atoms, 128 k-points, 6 steps) on 16 vCPUs (AMD EPYC), summing to 96 s.", "Our DFT code, r²SCAN single point with band energies (20 atoms, 400 k-points, bands at 77 k-points, spin-polarised): 49 s on 16 vCPUs (AMD EPYC).", "Together these used 1.9 vCPU-hours."]}}